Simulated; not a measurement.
{"material": "amorphous La₈₅Al₁₅ oxide", "nominal_atomic_percent": {"Al": 6.0, "La": 34.0, "O": 60.0}, "how_its_cells_were_made": "The learned potential PET-MAD-S 1.6 cooled 6 melts of about 100 atoms (starting temperature 3700 to 4000 K) at 82 to 89 K/ps, with its pressure corrected to DFT's, to 45% of their starting temperature, and then to 300 K in a few ps. VASP, in r²SCAN+rVV10 without spin, then relaxed each glass's atoms and volume at 0 K. Springs kept the hot anions from pairing. So fast a quench leaves more disorder than a real glass has, and the composition may really crystallise or unmix.", "cells": 6, "density": {"method": "The volume that VASP's r²SCAN+rVV10 gave after the learned potential's quench.", "known_error": "It was 4% from the measured density (root mean square) in 45 oxide glasses and dense films.", "g_per_cm3": 5.85}, "thermal_conductivity": {"method": "Calculated by the harmonic theory of Allen and Feldman, in r²SCAN+rVV10 without spin, by our plane-wave PAW DFT code. That relaxed each cell's atoms again at its volume, to 0.003 eV/Å, and found its force constants by perturbation theory, at 500 eV and Γ. They were interpolated to 4×4×4 wavevectors, with the long-ranged forces of the Born charges. A mode's diffusivity sums its couplings to the others by the heat flux, and we gave that sum's delta function a Gaussian's standard deviation of 0.83 to 0.84 meV, which is four spacings of the lower half of the modes. The modes have Bose–Einstein statistics, and the structure is frozen at every temperature. Anharmonicity, the long free paths of sound waves, any electrons' heat and a film's interfaces are left out.", "known_error": "It usually reads low, and it failed its check on films. For about 55 bulk oxide glasses at room temperature, it gave a median 0.8 of the measured value, and 0.65 to 1.1 for eight in ten. About a quarter of those were measured as diffusivities, which we multiplied by our own heat capacities. For 19 oxide and nitride films the median was 0.8 too, but that range was 0.5 to 1.6, and it predicted the changes between one laboratory's films no better than assuming none. In–Zn and In–Ga–Zn oxides read 0.45 to 0.75, and no oxide of Hf or Zr could be checked. Other temperatures are nearly unchecked, and the cold values can be much lower still, as Si₃N₄'s was at 100 K.", "numerical_tests": "In tests on three to fourteen oxide cells each, other k-points, a higher cutoff or HSE06 moved the value at 300 K by under 2%. Twice the atoms moved Al₂O₃'s by 2%, and SiO₂'s by −1 ± 8%. VASP's force constants, with our own sum, agreed within 3% in two cells.", "cautions": ["Some of these results are doubtful; see the notes after them."], "at_300_k_w_per_m_k": 0.708, "its_standard_error_over_the_cells": 0.009, "by_cell_at_300_k_w_per_m_k": {"1": 0.701, "2": 0.729, "3": 0.734, "4": 0.715, "5": 0.679, "6": 0.689}, "thermal_diffusivity_at_300_k_mm2_per_s": 0.342, "by_temperature_w_per_m_k": {"100 K": 0.424, "150 K": 0.549, "200 K": 0.627, "250 K": 0.676, "300 K": 0.708, "400 K": 0.745, "500 K": 0.765, "600 K": 0.776}, "notes_on_the_results": {"cautions": ["In cell 3, the Bragg reflections are near or over our limit for a glass, so there may be some crystalline order.", "In cells 1 and 4, some interpolated modes away from Γ are imaginary, and are left out."]}}, "minimum_thermal_conductivity": {"method": "Cahill and Pohl's formula, for comparison, with the speeds of sound from Voigt's averages of VASP's r²SCAN+rVV10 elastic constants. For those a learned potential proposed how the ions follow a strain.", "known_error": "For about 75 oxides and nitrides, the value at 300 K was a median 1.0 times the measured one, and 0.7 to 1.6 for eight in ten. Such cells' Young's moduli average about a fifth under the measured ones, so the speeds are probably a tenth low.", "longitudinal_and_transverse_speeds_km_per_s": [4.42, 2.24], "at_300_k_w_per_m_k": 0.71, "at_high_temperature_w_per_m_k": 0.76}, "thermodynamics": {"method": "Our harmonic sums over the same r²SCAN+rVV10 modes of our DFT code, at constant volume.", "known_error": "They weren't checked against measurements. They leave out anharmonicity, expansion, the glass transition and the configurational entropy.", "heat_capacity_j_per_g_k": {"100 K": 0.18, "150 K": 0.252, "200 K": 0.3, "250 K": 0.332, "300 K": 0.354, "400 K": 0.381, "500 K": 0.396, "600 K": 0.404}, "vibrational_entropy_at_300_k_j_per_k_and_mole_of_atoms": 25.4, "zero_point_energy_mev_per_atom": 53.4}, "vibrations": {"method": "Our sums over the same harmonic r²SCAN+rVV10 modes and Allen–Feldman diffusivities of our DFT code, with the cells pooled. A participation ratio is 1 where all atoms share a mode's energy equally.", "known_error": "They weren't checked against measurements. In four cells of various glasses, VASP's wavenumbers agreed within about 5 cm⁻¹ (root mean square). So small a cell describes the lowest band poorly, and overstates a localised mode's participation ratio.", "columns": ["per cent of the modes", "their mean diffusivity in mm²/s", "per cent of the conductivity at 300 K", "their mean participation ratio at Γ", "per cent of the infrared intensity at Γ, by the Born charges of every cell"], "by_wavenumber_per_cm": {"0 to 50": [3.5, 0.717, 8.7, 0.23, 0.5], "50 to 100": [11.7, 0.492, 20.1, 0.27, 1.9], "100 to 150": [12.7, 0.406, 17.7, 0.32, 5.0], "150 to 200": [11.3, 0.306, 11.5, 0.4, 12.0], "200 to 250": [10.3, 0.267, 8.8, 0.4, 19.3], "250 to 300": [10.3, 0.288, 9.0, 0.36, 19.6], "300 to 350": [9.7, 0.3, 8.4, 0.33, 14.6], "350 to 400": [7.3, 0.284, 5.6, 0.33, 6.3], "400 to 450": [4.6, 0.236, 2.7, 0.35, 3.6], "450 to 500": [4.6, 0.31, 3.3, 0.34, 2.3], "500 to 550": [4.7, 0.278, 2.8, 0.26, 2.3], "550 to 600": [1.8, 0.151, 0.5, 0.13, 1.0], "600 to 650": [0.9, 0.066, 0.1, 0.06, 1.3], "650 to 700": [1.9, 0.065, 0.2, 0.06, 2.2], "700 to 750": [2.2, 0.087, 0.3, 0.08, 3.5], "750 to 800": [1.5, 0.087, 0.2, 0.06, 2.4], "800 to 850": [0.9, 0.07, 0.1, 0.04, 1.8], "850 to 900": [0.2, 0.046, 0.0, 0.02, 0.3], "900 to 950": [0.1, 0.005, 0.0, 0.02, 0.1]}}, "dielectric_response": {"method": "Perturbation theory in r²SCAN+rVV10 by our DFT code, on a shifted 2×2×2 mesh, with the ions' part from the harmonic modes at Γ. One soft mode can dominate that part in a cell, so these are medians over every cell.", "known_error": "These weren't themselves checked against measurements. In 356 oxide cells both constants were a median 2% above those of a method in VASP, whose static constant erred by about 25% against measured oxides. That one was 1.6 to 1.8 times too high for five of nine films with much La or Zr, and only 0.4 to 0.6 of the four highest measured constants, those of Nb₂O₅, SrTa₂O₆, LaLuO₃ and a bismuth borate.", "electronic_dielectric_constant": 4.07, "static_dielectric_constant": 25.8, "mean_born_charges_e": {"Al": 2.6, "La": 4.01, "O": -2.53}}, "run_times": ["r²SCAN+rVV10 relaxation, perturbation theory with a field and Allen–Feldman sums in our DFT code, 6 runs (100 atoms): 691 to 782 s each on 16 vCPUs (AMD EPYC)."]}